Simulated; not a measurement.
{"formula": "In2Se2S", "space_group": "C2/m", "property": "point defect", "of": {"defect": "Sn on In's site", "site": ["In", "4i", 0.1189, 0, 0.4444]}, "method": {"name": "HSE06 supercell at one k-point, with the atoms held where r²SCAN+rVV10 left them after a search in PBEsol, and corrected for its size", "program": "VASP 6.6.1, with our DFT code for the band gap and the permittivities, and pydefect 0.10.1 for the correction"}, "notes": ["Charges from +1 to −1 were calculated, in a supercell of 50 atoms whose images lie 10.4 Å apart. There, at one mean-value k-point, away from Γ, VASP relaxed 13 defect structures with PBEsol, and then, with r²SCAN+rVV10, the best at each charge that the defect held. A relaxation stops, often at its first step in the second functional, once it is predicted to gain under 4 meV more in the first or 8 meV in the second, and that gain is counted. One that runs out of steps may have up to 50 meV left. The size correction (after Kumagai and Oba) uses a static permittivity of 8.2 to 15.2 by axis. Of two sites it is on the one that is lowest at a charge of +1, by 0.03 eV in PBEsol. Its other charges were started only there, and on another site its levels may differ.", "Only the nearest neighbours are listed, so longer bonds may be left out.", "The remaining notes are on the crystal's structure and ground state.", "The gap in r²SCAN+rVV10 is typically 20 to 30% too narrow, by our tests."], "caution": "Some of these results are doubtful; see the notes after them.", "structure": {"cell": {"a": 20.118, "b": 3.967, "c": 6.797, "beta": 88.14}, "sites": [["In", "4i", 0.1189, 0, 0.4444], ["In", "4i", 0.3357, 0, -0.0011], ["Se", "4i", 0.1009, 0, 0.8141], ["Se", "4i", 0.4396, 0, 0.7226], ["S", "4i", 0.2209, 0, 0.2099]], "relaxed_in": "r²SCAN+rVV10", "starting_structure": "a calculated one from the Alexandria database"}, "values": {"host_band_gap_eV": 1.99, "stable_charges": null, "transition_levels": [{"charges": "+1/-1", "above_valence_band_eV": null, "below_conduction_band_eV": null}]}, "ground_state": {"method": "r²SCAN+rVV10", "program": "our DFT code", "energy_above_hull_meV_per_atom": 45, "magnetic_order": "none"}, "notes_on_the_results": {"notes": ["The perfect crystal gains by a distortion that a defect or a carrier set off in another calculation, so it is probably unstable at 0 K, and these numbers are for the undistorted form.", "VASP then ran HSE06 on four of the defect's structures and on the perfect cell, with the atoms held. Those are the states that were stable in r²SCAN or might become so, and the hybrid hasn't tested any other charge. The valence-band top is the perfect cell's highest level, moved by r²SCAN's step from its k-point to the true top, and the gap of 2.0 eV is HSE06's by our DFT code.", "As the Fermi level rises through the gap, the defect's charge seems to go from +1 to −1. (+1/−1) isn't settled: at a charge of 0, the study in r²SCAN, with self-interaction taken out, traps its electron, and the hybrid binds it less than that study does, and by under 0.6 eV if at all, on a structure from that study. Whatever that state's energy, the charges +1 and −1 cross 1.59 eV above the valence-band top and 0.40 eV below the conduction-band bottom, so the donor level is at least that deep. The charge of −1 may not be stable at all, since the state at a charge of 0 may lie lower.", "Counting from the valence-band top, the study from r²SCAN+rVV10's energies, in the same gap, has (+1/0) at 1.35 eV; (0/−1) unsettled at 1.57 eV. That study's energy at a charge of 0 isn't plain r²SCAN's, whose self-interaction tends to spread a carrier. The trapped electron's energy is taken from its orbital, as calculated in the same structure without that carrier. Not all of that study's levels are settled.", "At a charge of +1, it has 1 S at 2.46 Å and 3 Se at 2.50 to 2.54 Å, where In had 3 Se at 2.53 to 2.59 Å and 1 S at 2.56 Å. At a charge of −1, it has 3 Se at 2.71 to 2.78 Å and 1 S at 2.84 Å, where In had 3 Se at 2.53 to 2.59 Å and 1 S at 2.56 Å, and lies 1.1 Å off the site.", "With self-interaction taken out, the study in r²SCAN traps an electron 0.64 eV from the conduction-band bottom, at a charge of 0. Methods can differ by half an eV or more on such a carrier, even on one structure.", "These further numbers aren't settled. A state at a charge of 0 isn't counted, since a carrier is bound less than in r²SCAN with its self-interaction taken out. If it is counted, then by HSE06's own states, at +1, 0 and −1, the metastable (+1/0) lies 0.32 eV below the conduction-band bottom.", "The remaining notes are on the crystal's structure and ground state.", "The crystal's relaxation moved far from the starting structure."], "on_the_method": {"known_error": "Twenty donors' levels were 0.13 eV from measured ones on average, but the eight deeper than 0.1 eV were 0.3 off and the worst 1.2."}}, "run_times": {"this_property": ["Our DFT code, r²SCAN single point, 2 runs (10 atoms): 8 s (36 k-points) and 16 s (144 k-points) on 4 vCPUs (AMD EPYC).", "Our DFT code, r²SCAN single point with band energies (10 atoms, 36 k-points, bands at 99 k-points): 9 s on 16 vCPUs (AMD EPYC).", "Our DFT code, r²SCAN single point with band energies, 2 runs (10 atoms, 36 k-points): 8 s (bands at 15 k-points) and 17 s (bands at 59 k-points) on 4 vCPUs (AMD EPYC).", "Our DFT code, HSE06 single point with band energies (10 atoms, 36 k-points, bands at 6 k-points): 94 s on 16 vCPUs (Intel Xeon).", "Our DFT code, r²SCAN single point with band energies (10 atoms, 100 k-points, bands at 4 k-points): 13 s on 4 vCPUs (Intel Xeon).", "Our DFT code, r²SCAN DFPT Γ-point phonons, permittivity and Born charges with their ground state (10 atoms, 60 k-points, 240-point k-mesh for the density and further k-points of its own for the field's response): 96 s on 16 vCPUs (Intel Xeon).", "pydefect, finite-size charge corrections, 20 runs: 2 to 3 s each on 4 vCPUs, summing to 51 s.", "Its runs, timed or not, include those on the perfect crystal, and the semilocal search for the defect's structures."]}}